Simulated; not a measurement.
{"material": "monolayer WSSe (Se side down) on graphite", "family": "contacts to monolayer semiconductors", "design": {"channel": "Se-down-WSSe", "contact": "graphite", "face": null}, "system": "monolayer WSSe (Se side down) on graphite", "channel": "WSSe (Se side down)", "contact": "graphite", "contact_structure": "Bernal", "contact_face": "(0001)", "method": "One unstrained sheet on a slab of the contact, relaxed in r²SCAN+rVV10 by our DFT code, with 0.1 eV of Gaussian smearing, from a structure that the learned potential PET-MAD had chosen and relaxed. The free sheet's HSE06 band edges, with spin–orbit shifts from r²SCAN in VASP, are placed by the electrostatic potential at the sheet's innermost atoms. The values are the cells' weighted mean.", "check_against_measurements": {"summary": "Against published spectra of 18 monolayers on clean conductors (such as those of Bruix et al.), hole barriers were 0.20 eV off (root mean square, and 0.64 at worst), and the change from one channel to another 0.13 eV off, while three monolayer transistors' electron barriers (Xing et al. and Liu et al.) were 0.16 to 0.63 eV under the calculated ones. The change from one contact to another is much less sure: in those spectra it was 0.23 eV off, no better than predicting no change (0.20), and in devices, mostly of thicker flakes that were calculated as one sheet, it was 0.34 eV off against 0.42, a gain that rests on one laboratory's series, with only 5 of 14 large calculated changes measured at half their size or more. One more measured contact gave no result, as its relaxation didn't settle. A later comparison, with one spectrum each of MoSSe, WSSe, PtTe₂, phosphorene, arsenene and PbI₂ (such as that of Sakano et al.), was worse: their hole barriers were 0.38 eV off (0.73 for phosphorene), and a change of channel 0.41 eV, against 0.73 for predicting none. Beyond those, only the dichalcogenides of Mo and W, PtSe₂, InSe and GaSe were compared. The other properties, the metallic compounds and most of the other contacts weren't.", "properties": {"electron barrier": {"bar": "missed, with an error of 0.23 eV in a change of contact in spectra, against 0.20 for predicting no change, though it met the bar in devices and, over all the spectra, for a change of channel", "least_change_taken_as_resolved": "0.45 eV"}, "hole barrier": {"bar": "missed, with an error of 0.23 eV in a change of contact in spectra, against 0.20 for predicting no change, though it met the bar in devices and, over all the spectra, for a change of channel", "least_change_taken_as_resolved": "0.45 eV"}}, "failed": {"a barrier's change between two contacts, against spectra": "an error in a change of 0.23 eV, against a bar of 0.40 and 0.20 for predicting no change, though it beat that against devices"}}, "limits": "This is an ideal, clean and static contact to an undoped sheet, unlike a metal that is evaporated straight onto one. The free sheet's edges are moved rigidly, which leaves out the contact's screening of the gap and the mixing of their states. Barriers read from transistors can be far lower. Only pure Fe, Co and Ni have spin, and no charge density wave is looked for, though a contact's free top layer can relax into one. The sheet can shift one thin slab's work function by up to about 0.3 eV.", "notes": ["its edges are moved with the potential at its middle, so once carriers enter a band that lies on one side, the barriers can be off by about 0.3 eV"], "definitions": "The electron barrier is the sheet's conduction edge less the Fermi level, and the hole barrier the Fermi level less its valence edge. The spacing is between the two facing planes of atoms. The work of separation parts the two without letting either relax.", "free_sheet": {"structure": "Janus 2H", "lattice_A": [3.233, 3.233], "ionisation_energy_eV": 5.216, "electron_affinity_eV": 3.286}, "values": {"electron_barrier_eV": 1.188, "hole_barrier_eV": 0.742, "work_function_of_slab_underside_eV": 4.294, "vacuum_level_change_on_adding_sheet_eV": 0.903, "rigid_work_of_separation_J_per_m2": 0.329, "spacing_between_outer_planes_A": 3.591}, "cells": [{"contact_thickness": "3 layers", "contact_strains": [-0.0046, -0.0046], "area_A2": 36.21, "weight": 0.553, "values": {"electron_barrier_eV": 1.15, "hole_barrier_eV": 0.78, "work_function_of_slab_underside_eV": 4.25, "vacuum_level_change_on_adding_sheet_eV": 0.908, "rigid_work_of_separation_J_per_m2": 0.331, "spacing_between_outer_planes_A": 3.582}, "largest_force_eV_per_A": 0.039, "structure_from_learned_potential": {"cell_A": [[6.466, 0.0, 0.0], [-3.233, 5.6, 0.0], [0.0, 0.0, 27.972]], "symbols": ["W", "S", "Se", "W", "S", "Se", "W", "S", "Se", "W", "S", "Se", "C", "C", "C", "C", "C", "C", "C", "C", "C", "C", "C", "C", "C", "C", "C", "C", "C", "C", "C", "C", "C", "C", "C", "C", "C", "C", "C", "C", "C", "C", "C", "C", "C", "C", "C", "C", "C", "C", "C", "C", "C", "C"], "positions_A": [[2.275, 0.963, 19.442], [2.276, 2.83, 20.972], [2.277, 2.829, 17.747], [0.658, 3.761, 19.44], [0.659, 5.628, 20.972], [0.66, 5.629, 17.75], [5.509, 0.964, 19.44], [5.508, 2.829, 20.972], [5.51, 2.828, 17.739], [3.893, 3.762, 19.44], [3.891, 5.628, 20.972], [3.894, 5.63, 17.748], [0.039, 0.015, 14.231], [2.348, 0.815, 14.233], [0.501, 2.415, 14.24], [-1.347, 4.015, 14.236], [4.657, 1.615, 14.238], [2.81, 3.215, 14.233], [0.962, 4.815, 14.232], [2.348, 4.548, 14.234], [-1.809, 5.348, 14.23], [-0.423, 1.348, 14.239], [4.195, 2.949, 14.238], [3.734, 0.549, 14.23], [1.886, 2.148, 14.233], [0.039, 3.749, 14.237], [0.0, 0.0, 10.694], [2.309, 0.8, 10.694], [0.462, 2.4, 10.694], [-1.386, 4.0, 10.694], [4.619, 1.6, 10.694], [2.771, 3.2, 10.694], [0.924, 4.8, 10.694], [5.08, 0.267, 10.694], [0.924, 1.067, 10.694], [-0.924, 2.666, 10.694], [3.695, 4.266, 10.694], [3.233, 1.867, 10.694], [1.386, 3.466, 10.694], [-0.462, 5.066, 10.694], [0.0, 0.0, 7.0], [2.309, 0.8, 7.0], [0.462, 2.4, 7.0], [-1.386, 4.0, 7.0], [4.619, 1.6, 7.0], [2.771, 3.2, 7.0], [0.924, 4.8, 7.0], [2.309, 4.533, 7.0], [-1.847, 5.333, 7.0], [-0.462, 1.333, 7.0], [4.157, 2.933, 7.0], [3.695, 0.533, 7.0], [1.847, 2.133, 7.0], [0.0, 3.733, 7.0]]}, "structure_after_dft": {"cell_A": [[6.466, 0.0, 0.0], [-3.233, 5.6, 0.0], [0.0, 0.0, 27.972]], "symbols": ["W", "S", "Se", "W", "S", "Se", "W", "S", "Se", "W", "S", "Se", "C", "C", "C", "C", "C", "C", "C", "C", "C", "C", "C", "C", "C", "C", "C", "C", "C", "C", "C", "C", "C", "C", "C", "C", "C", "C", "C", "C", "C", "C", "C", "C", "C", "C", "C", "C", "C", "C", "C", "C", "C", "C"], "positions_A": [[2.276, 0.963, 19.429], [2.277, 2.83, 20.958], [2.276, 2.829, 17.73], [0.66, 3.763, 19.428], [0.66, 5.63, 20.959], [0.659, 5.63, 17.729], [5.509, 0.962, 19.428], [5.509, 2.83, 20.958], [5.509, 2.83, 17.727], [3.893, 3.764, 19.428], [3.893, 5.63, 20.958], [3.893, 5.63, 17.728], [0.039, 0.016, 14.142], [2.348, 0.816, 14.145], [0.501, 2.415, 14.151], [-1.346, 4.016, 14.149], [4.657, 1.616, 14.15], [2.81, 3.216, 14.146], [0.963, 4.816, 14.144], [2.348, 4.549, 14.143], [-1.808, 5.349, 14.144], [-0.423, 1.349, 14.15], [4.196, 2.949, 14.15], [3.734, 0.549, 14.143], [1.887, 2.149, 14.146], [0.039, 3.749, 14.151], [0.0, 0.0, 10.665], [2.309, 0.8, 10.665], [0.462, 2.4, 10.665], [-1.386, 4.0, 10.665], [4.619, 1.6, 10.665], [2.771, 3.2, 10.665], [0.924, 4.8, 10.665], [5.08, 0.267, 10.665], [0.924, 1.067, 10.665], [-0.924, 2.666, 10.665], [3.695, 4.266, 10.665], [3.233, 1.867, 10.665], [1.386, 3.466, 10.665], [-0.462, 5.066, 10.665], [0.0, 0.0, 7.135], [2.309, 0.8, 7.135], [0.462, 2.4, 7.135], [-1.386, 4.0, 7.135], [4.619, 1.6, 7.135], [2.771, 3.2, 7.135], [0.924, 4.8, 7.135], [2.309, 4.533, 7.135], [-1.847, 5.333, 7.135], [-0.462, 1.333, 7.135], [4.157, 2.933, 7.135], [3.695, 0.533, 7.135], [1.847, 2.133, 7.135], [0.0, 3.733, 7.135]]}}, {"contact_thickness": "3 layers", "contact_strains": [0.0057, 0.0057], "area_A2": 63.36, "weight": 0.447, "values": {"electron_barrier_eV": 1.234, "hole_barrier_eV": 0.696, "work_function_of_slab_underside_eV": 4.348, "vacuum_level_change_on_adding_sheet_eV": 0.895, "rigid_work_of_separation_J_per_m2": 0.327, "spacing_between_outer_planes_A": 3.603}, "largest_force_eV_per_A": 0.024, "structure_from_learned_potential": {"cell_A": [[-1.616, 8.4, 0.0], [-6.466, -5.6, 0.0], [0.0, 0.0, 27.971]], "symbols": ["W", "S", "Se", "W", "S", "Se", "W", "S", "Se", "W", "S", "Se", "W", "S", "Se", "W", "S", "Se", "W", "S", "Se", "C", "C", "C", "C", "C", "C", "C", "C", "C", "C", "C", "C", "C", "C", "C", "C", "C", "C", "C", "C", "C", "C", "C", "C", "C", "C", "C", "C", "C", "C", "C", "C", "C", "C", "C", "C", "C", "C", "C", "C", "C", "C", "C", "C", "C", "C", "C", "C", "C", "C", "C", "C", "C", "C", "C", "C", "C", "C", "C", "C", "C", "C", "C", "C", "C", "C", "C", "C", "C", "C", "C", "C"], "positions_A": [[-6.005, -3.226, 19.441], [-6.006, -1.359, 20.97], [-6.003, -1.36, 17.747], [-7.622, -0.425, 19.438], [-7.622, 1.44, 20.97], [-7.621, 1.44, 17.739], [-4.389, -0.426, 19.44], [-4.39, 1.44, 20.97], [-4.387, 1.44, 17.747], [-6.007, 2.373, 19.438], [-6.005, 4.239, 20.97], [-6.004, 4.241, 17.746], [-1.156, -0.427, 19.438], [-1.156, 1.439, 20.971], [-1.154, 1.44, 17.746], [-2.773, 2.374, 19.44], [-2.772, 4.24, 20.97], [-2.77, 4.24, 17.745], [-4.389, 5.173, 19.439], [-4.388, 7.039, 20.97], [-4.387, 7.039, 17.745], [0.017, 0.024, 14.218], [-0.791, 4.224, 14.216], [-1.599, 1.891, 14.207], [-2.408, -0.443, 14.213], [-3.216, -2.776, 14.211], [-2.408, 6.09, 14.227], [-3.216, 3.757, 14.211], [-4.024, 1.424, 14.206], [-4.832, -0.909, 14.21], [-5.64, -3.242, 14.21], [-5.64, 3.29, 14.21], [-6.448, 0.957, 14.22], [-6.718, 2.357, 14.217], [-5.91, -1.843, 14.208], [-0.252, 1.424, 14.21], [-1.06, -0.909, 14.222], [-3.485, 5.157, 14.217], [-1.06, 5.624, 14.224], [-1.869, 3.29, 14.212], [-2.677, 0.957, 14.21], [-3.485, -1.376, 14.209], [-4.293, -3.709, 14.206], [-4.293, 2.824, 14.209], [-5.101, 0.491, 14.212], [0.0, 0.0, 10.675], [-0.808, 4.2, 10.675], [-1.616, 1.867, 10.675], [-2.425, -0.467, 10.675], [-3.233, -2.8, 10.675], [-2.425, 6.066, 10.675], [-3.233, 3.733, 10.675], [-4.041, 1.4, 10.675], [-4.85, -0.933, 10.675], [-5.658, -3.266, 10.675], [-5.658, 3.266, 10.675], [-6.466, 0.933, 10.675], [-1.347, 7.0, 10.675], [-0.539, 2.8, 10.675], [-1.347, 0.467, 10.675], [-3.772, 6.533, 10.675], [-4.58, 4.2, 10.675], [-2.155, 4.666, 10.675], [-2.964, 2.333, 10.675], [-3.772, 0.0, 10.675], [-4.58, -2.333, 10.675], [-7.005, 3.733, 10.675], [-5.388, 1.867, 10.675], [-6.197, -0.467, 10.675], [0.0, 0.0, 7.0], [-0.808, 4.2, 7.0], [-1.616, 1.867, 7.0], [-2.425, -0.467, 7.0], [-3.233, -2.8, 7.0], [-2.425, 6.066, 7.0], [-3.233, 3.733, 7.0], [-4.041, 1.4, 7.0], [-4.85, -0.933, 7.0], [-5.658, -3.266, 7.0], [-5.658, 3.266, 7.0], [-6.466, 0.933, 7.0], [-6.735, 2.333, 7.0], [-5.927, -1.867, 7.0], [-0.269, 1.4, 7.0], [-1.078, -0.933, 7.0], [-3.502, 5.133, 7.0], [-1.078, 5.6, 7.0], [-1.886, 3.266, 7.0], [-2.694, 0.933, 7.0], [-3.502, -1.4, 7.0], [-4.311, -3.733, 7.0], [-4.311, 2.8, 7.0], [-5.119, 0.467, 7.0]]}, "structure_after_dft": {"cell_A": [[-1.616, 8.4, 0.0], [-6.466, -5.6, 0.0], [0.0, 0.0, 27.971]], "symbols": ["W", "S", "Se", "W", "S", "Se", "W", "S", "Se", "W", "S", "Se", "W", "S", "Se", "W", "S", "Se", "W", "S", "Se", "C", "C", "C", "C", "C", "C", "C", "C", "C", "C", "C", "C", "C", "C", "C", "C", "C", "C", "C", "C", "C", "C", "C", "C", "C", "C", "C", "C", "C", "C", "C", "C", "C", "C", "C", "C", "C", "C", "C", "C", "C", "C", "C", "C", "C", "C", "C", "C", "C", "C", "C", "C", "C", "C", "C", "C", "C", "C", "C", "C", "C", "C", "C", "C", "C", "C", "C", "C", "C", "C", "C", "C"], "positions_A": [[-6.004, -3.225, 19.42], [-6.003, -1.358, 20.95], [-6.004, -1.358, 17.72], [-7.62, -0.425, 19.42], [-7.62, 1.441, 20.95], [-7.62, 1.442, 17.719], [-4.387, -0.425, 19.42], [-4.387, 1.442, 20.95], [-4.388, 1.441, 17.72], [-6.004, 2.374, 19.42], [-6.004, 4.241, 20.95], [-6.004, 4.241, 17.721], [-1.154, -0.426, 19.42], [-1.154, 1.442, 20.95], [-1.154, 1.44, 17.721], [-2.77, 2.375, 19.419], [-2.77, 4.241, 20.95], [-2.769, 4.242, 17.72], [-4.386, 5.174, 19.42], [-4.387, 7.04, 20.95], [-4.386, 7.04, 17.721], [0.018, 0.025, 14.125], [-0.791, 4.224, 14.119], [-1.599, 1.891, 14.11], [-2.408, -0.442, 14.117], [-3.216, -2.775, 14.116], [-2.408, 6.091, 14.13], [-3.216, 3.757, 14.112], [-4.024, 1.424, 14.108], [-4.832, -0.909, 14.113], [-5.64, -3.242, 14.112], [-5.64, 3.291, 14.115], [-6.448, 0.958, 14.126], [-6.718, 2.358, 14.125], [-5.91, -1.842, 14.113], [-0.252, 1.424, 14.116], [-1.06, -0.909, 14.128], [-3.485, 5.157, 14.121], [-1.06, 5.624, 14.129], [-1.868, 3.291, 14.113], [-2.677, 0.958, 14.11], [-3.485, -1.375, 14.114], [-4.293, -3.709, 14.112], [-4.293, 2.824, 14.11], [-5.101, 0.491, 14.116], [0.0, 0.0, 10.65], [-0.808, 4.2, 10.65], [-1.616, 1.867, 10.65], [-2.425, -0.467, 10.65], [-3.233, -2.8, 10.65], [-2.425, 6.066, 10.65], [-3.233, 3.733, 10.65], [-4.041, 1.4, 10.65], [-4.85, -0.933, 10.65], [-5.658, -3.266, 10.65], [-5.658, 3.266, 10.65], [-6.466, 0.933, 10.65], [-1.347, 7.0, 10.65], [-0.539, 2.8, 10.65], [-1.347, 0.467, 10.65], [-3.772, 6.533, 10.65], [-4.58, 4.2, 10.65], [-2.155, 4.666, 10.65], [-2.964, 2.333, 10.65], [-3.772, 0.0, 10.65], [-4.58, -2.333, 10.65], [-7.005, 3.733, 10.65], [-5.388, 1.867, 10.65], [-6.197, -0.467, 10.65], [0.0, 0.0, 7.139], [-0.808, 4.2, 7.139], [-1.616, 1.867, 7.139], [-2.425, -0.467, 7.139], [-3.233, -2.8, 7.139], [-2.425, 6.066, 7.139], [-3.233, 3.733, 7.139], [-4.041, 1.4, 7.139], [-4.85, -0.933, 7.139], [-5.658, -3.266, 7.139], [-5.658, 3.266, 7.139], [-6.466, 0.933, 7.139], [-6.735, 2.333, 7.139], [-5.927, -1.867, 7.139], [-0.269, 1.4, 7.139], [-1.078, -0.933, 7.139], [-3.502, 5.133, 7.139], [-1.078, 5.6, 7.139], [-1.886, 3.266, 7.139], [-2.694, 0.933, 7.139], [-3.502, -1.4, 7.139], [-4.311, -3.733, 7.139], [-4.311, 2.8, 7.139], [-5.119, 0.467, 7.139]]}}], "notes_on_the_results": {"notes": ["the sheet is polar, so its ionisation energy and affinity are those of the side that faces the contact; on the free sheet's far side the vacuum level differs from that side's by +0.71 eV, in r²SCAN"]}, "run_times": ["starting structure from the learned potential PET-MAD, 2 runs (54 to 93 atoms): 43 to 81 s each on 16 vCPUs (AMD EPYC).", "r²SCAN+rVV10 relaxation in our DFT code, 2 runs (54 to 93 atoms): 116 to 120 s each on 16 vCPUs (AMD EPYC).", "r²SCAN+rVV10 single point in our DFT code (54 atoms): 72 s on 16 vCPUs (AMD EPYC).", "r²SCAN+rVV10 single points on the whole and its two parts in our DFT code, 2 runs (54 to 93 atoms): 77 to 89 s each on 16 vCPUs (AMD EPYC).", "r²SCAN+rVV10 single point in our DFT code (93 atoms): 125 s on 60 vCPUs (Intel Xeon)."]}